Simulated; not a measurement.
{"formula": "Al2SnTe", "space_group": "I-42d", "property": "surface energy and band edges", "of": {"face": "(1 0 1)", "terminations": ["Te, with Al at 0.70 Å beneath it as cut", "Al, with Sn at 0.60 Å beneath it as cut"]}, "method": {"name": "r²SCAN+rVV10 on a slab", "program": "dft"}, "notes": ["The cut breaks 6.9 Al–Te (2.75 Å) and 2.3 Al–Sn (2.63 Å) bonds per nm², for the two new faces together.", "The slab's two sides differ, so its energy and stress are their means, and any pair of numbers is in the order of the terminations.", "The slab is bare and stoichiometric. A learned potential (PET-OMat) chose its cut.", "The values leave out spin–orbit coupling.", "The remaining notes are on the crystal's structure and ground state.", "The gap in r²SCAN+rVV10 is typically 20 to 30% too narrow, by our tests.", "With spin–orbit coupling a gap in r²SCAN+rVV10 is usually too narrow, so it needn't be nearer the real one than the gap without."], "caution": "Some of these results are doubtful; see the notes after them.", "structure": {"cell": {"a": 6.21, "c": 12.451}, "sites": [["Al", "8d", 0.2336, 0.25, 0.125], ["Sn", "4a", 0, 0, 0], ["Te", "4b", 0, 0, 0.5]], "relaxed_in": "r²SCAN+rVV10", "starting_structure": "a calculated one from the Alexandria database", "slab": {"atoms": 32, "thickness_A": 22.2, "surface_cell": {"a": 6.21, "b": 7.62, "gamma": 114.1}}}, "values": {"mean_surface_energy_J_per_m2": null, "ionisation_energy_eV": null, "electron_affinity_eV": null}, "ground_state": {"method": "r²SCAN+rVV10", "program": "dft", "energy_above_hull_meV_per_atom": 82, "magnetic_order": "none"}, "notes_on_the_results": {"notes": ["As cut, the slab has an electric field inside, from a polar cut or from charge that passes between its sides, and it wasn't relaxed. Another termination of this face needn't have one. Such a field tilts a slab's levels, and makes its energy depend on its thickness. So its figures are unreliable, and none is given as a value."], "on_the_method": {"known_error": "None applies, since it gives no value."}}, "run_times": {"this_property": ["The learned potential PET-OMat, first guess at the structure, which DFT may not use (8 atoms): 7 s on 4 vCPUs (Intel Xeon).", "The learned potential PET-OMat, screening and relaxations of candidate slabs, 3 runs (at most 128 atoms): from 52 s (1 face) to 5.0 min (13 faces) on 16 vCPUs (AMD EPYC), summing to 7.2 min.", "r²SCAN+rVV10 relaxation in a fixed cell (24 atoms, 9 k-points, cell with vacuum, 5 steps): 2.5 min on 4 vCPUs (Intel Xeon Platinum 8175M).", "r²SCAN+rVV10 single point, 2 runs: 7 s (8 atoms, 128 k-points) and 76 s (24 atoms, 16 k-points, cell with vacuum) on 4 vCPUs.", "r²SCAN+rVV10 relaxation in a fixed cell, 7 runs (cell with vacuum): from 22 s (24 atoms, 9 k-points, 7 steps) to 63 s (64 atoms, 8 k-points, 5 steps) on 16 vCPUs (AMD EPYC), summing to 5.2 min.", "r²SCAN+rVV10 single point, 17 runs: from 10 s (24 atoms, 9 k-points, cell with vacuum) to 3.4 min (64 atoms, 40 k-points, cell with vacuum) on 16 vCPUs (AMD EPYC), summing to 13 min.", "r²SCAN+rVV10 single point, 5 runs: from 10 s (8 atoms, 60 k-points) to 36 s (16 atoms, 105 k-points) on 4 vCPUs (AMD EPYC), summing to 1.8 min.", "r²SCAN+rVV10 single point with band energies, 4 runs (cell with vacuum): from 46 s (32 atoms, 25 k-points, bands at 16 k-points) to 2.5 min (64 atoms, 15 k-points, bands at 14 k-points) on 16 vCPUs (AMD EPYC), summing to 6.1 min.", "r²SCAN+rVV10 single point with band energies, 2 runs (8 atoms, bands at 1 k-point): 6 s (75 k-points) and 6 s (32 k-points) on 4 vCPUs (AMD EPYC).", "HSE06 single point with band energies (8 atoms, 75 k-points, bands at 5 k-points): 35 s on 16 vCPUs (AMD EPYC).", "HSE06 single point, 4 runs (cell with vacuum): from 49 s (24 atoms, 9 k-points) to 2.5 min (48 atoms, 6 k-points) on 16 vCPUs (AMD EPYC), summing to 6.7 min.", "Together these used 11 vCPU-hours.", "These runs were for 5 cuts of its faces together."]}}